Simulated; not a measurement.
{"formula": "CsPb", "space_group": "I4_1/acd", "property": "lattice thermal conductivity", "of": {"temperature_K": 600}, "method": {"name": "the phonons' Boltzmann equation with three-phonon, four-phonon and isotope scattering, and wave-like tunnelling between branches, on forces from r²SCAN", "program": "The DFT code, phono3py 4.13 and FourPhonon 1.3, with our own scripts for the force constants", "known_error": "In our tests near 300 K, some in PBEsol, crystals that were too anharmonic for this method or had imaginary modes came out at 0.3 to 4 times the measured value."}, "notes": ["An element's sites are numbered in the order in which the structure lists them.", "Wavevectors q are in the reciprocal axes of the conventional cell.", "The vibrations are calculated without spin–orbit coupling, which can shift them with such heavy atoms."], "caution": "Some of these results are doubtful; see the notes after them.", "values": {"conductivity_W_per_m_K": null}, "structure": {"origin_choice": 2, "cell": {"a": 12.432, "c": 20.295}, "sites": [["Cs", "16e", 0.1412, 0, 0.25], ["Cs", "16f", 0.1194, 0.3694, 0.125], ["Pb", "32g", 0.0616, 0.1417, 0.4293]], "relaxed_in": "r²SCAN", "starting_structure": "a calculated one from the Open Quantum Materials Database"}, "ground_state": {"method": "r²SCAN", "program": "dft", "energy_above_hull_meV_per_atom": 0, "magnetic_order": "none"}, "notes_on_the_results": {"notes": ["The conductivity isn't settled, since in displacements as large as thermal motion's at 600 K the cubic forces are 38.8% of the harmonic ones, and we trust force constants of the lattice at rest only up to 30%. The fitted force constants give no imaginary phonon.", "Its phonons' widths are on average 13.8% of their frequencies, where we trust this perturbation theory only up to 8%. Without four-phonon scattering, whose calculated rates are unsure once they are so high, the mean width would be 7.8%. The solution itself came to 0.13 W/(m K), as a mean over directions. That and the figures below may be far off, and count as no values. In our tests, crystals that were too anharmonic mostly came out at 0.4 to 0.9 times their measured conductivities, but CuI at 4 times. The force constants were fitted to the forces in 46 randomly displaced supercells, with Born charges found by perturbation theory with r²SCAN.", "By direction, the solution came to 0.12 W/(m K) in the plane of a and b, and 0.13 along c.", "The heat capacity is 0.84 MJ/(m³ K). In displacements as large as classical thermal motion's, the cubic forces are 39% of the harmonic ones. The strongest bonds set that figure, which says little of a loosely held atom. Over all the modes, most of which carry little heat, the phonons' widths are on average 13.8% of their frequencies, and would be 7.8% without four-phonon scattering. Four-phonon collisions make 16% of the scattering of those that carry the heat.", "Half of the heat is carried by phonons below 12 cm⁻¹, and nine tenths below 24, in a spectrum that reaches 133 and whose widest gap runs from 96 to 132. Half is carried by free paths of over 6.8 nm, in modes that hold 0.43% of the heat capacity. Half is carried by phonons that are faster than 0.99 km/s, and half by those that live longer than 5.5 ps. These medians follow whichever modes still carry the heat, so more scattering can raise them.", "By frequency, 39% of the heat is carried below 10 cm⁻¹, and from there, in steps of 5 cm⁻¹, the shares are 33, 12, 6, 2, 1 and 2%, with 4% above 40. By branch, counted from the lowest at each wavevector, the first 6 carry 29, 23, 28, 2, 3 and 1%, and the other 90 together 14%.", "These are the 8 modes with the largest shares of the heat on this mesh of 150 wavevectors, each with its number of equivalent wavevectors, its frequency, speed and lifetime, and their joint share: branch 3 at q = (1/5, 0, 0), ×4, 9 cm⁻¹, 1.6 km/s, 15 ps, 9.1%; branch 3 at q = (1/5, 0, 1/3), ×8, 13 cm⁻¹, 1.6 km/s, 5.6 ps, 5.8%; branch 1 at q = (1/5, 0, 0), ×4, 6 cm⁻¹, 1.0 km/s, 24 ps, 5.5%; branch 2 at q = (1/5, 0, 1/3), ×8, 8 cm⁻¹, 1.1 km/s, 8.7 ps, 4.0%; branch 2 at q = (1/5, 0, 0), ×4, 6 cm⁻¹, 1.1 km/s, 14 ps, 3.9%; branch 3 at q = (1/5, 1/5, 0), ×4, 14 cm⁻¹, 1.7 km/s, 5.8 ps, 3.2%; branch 1 at q = (1/5, 0, 1/3), ×8, 8 cm⁻¹, 0.99 km/s, 8.2 ps, 3.2%; branch 3 at q = (0, 0, 1/3), ×2, 10 cm⁻¹, 1.8 km/s, 8.0 ps, 3.1%. The modes nearest Γ also stand for the longer waves that the mesh misses, so their shares, and those of the lowest frequencies, depend on the mesh. The four-phonon rates are sampled at random, so the lifetime and share of a mode that is scattered mostly that way can be far off.", "It would be 10% higher without four-phonon scattering, the same with one isotope of each element, and 1% higher by relaxation times. Tunnelling between modes gives 55% of it, or 0.07 W/(m K), which is left out of the shares of the heat above. Our own correction for the longest sound waves, which phono3py's mesh samples poorly, gives 9% of the conductivity. In grains of 100 nm, whose walls scatter every phonon, it is 0.12 W/(m K), or 92% as much. That includes 0.07 W/(m K) of tunnelling, which was calculated again with the walls' scattering added to the modes' widths. Of the heat in those grains, tunnelling aside, half is carried below 12 cm⁻¹ and nine tenths below 26, and the lowest three branches carry 78%. With tunnelling, the conductivity within such a grain is 0.12 W/(m K) along a, 0.12 along b and 0.12 along c. Tunnelling isn't calculated again for the mean values without four-phonon scattering and with one isotope of each element, but is held at 0.07 W/(m K).", "By the fitted force constants, the lowest optical mode at Γ is 21 cm⁻¹, with 71% of its kinetic energy on Pb and 29% on Cs (17% on Cs2 and 11% on Cs1); and the lowest mode of the waves that double the cell, at q = (1/2, 1/2, 0), is 14 cm⁻¹, with 74% of its kinetic energy on Pb and 26% on Cs (16% on Cs2 and 11% on Cs1). Under 40 cm⁻¹ the fit can be off by tens of cm⁻¹, and can hide a weak instability. A mode can be low because its atoms are heavy, so these shares needn't show which atom is held most loosely.", "At 600 K its phonons are strongly damped. Heat then also shifts their frequencies, which is left out, and can change the value by a third or more.", "A separate calculation of its harmonic spectrum, by frozen waves, found no imaginary mode at its own wavevectors.", "The remaining notes are on the crystal's structure and ground state.", "The ground state's band edges weren't searched for again with spin–orbit coupling, so its gap with that may be too wide.", "Spin–orbit coupling narrows the gap in r²SCAN little, if at all. In our tests on such compounds of Pb, Bi or Po, that gap was typically 20 to 30% narrower than HSE06's, which may itself be too wide."]}, "run_times": {"this_property": ["Drawing of randomly displaced supercells: 2 s on 4 vCPUs (Intel Xeon).", "r²SCAN single point, 16 runs: from 68 s (128 atoms, 1 k-point) to 4.7 min (128 atoms, 2 k-points) on 4 vCPUs, summing to 40 min.", "r²SCAN single point, 5 runs (2 k-points): from 3 s (96 atoms) to 5 s (160 atoms) on one H100 GPU, summing to 19 s.", "r²SCAN single point, 29 runs: from 31 s (160 atoms, 1 k-point) to 2.8 min (160 atoms, 2 k-points) on 16 vCPUs, summing to 41 min.", "r²SCAN DFPT permittivity and Born charges with their ground state (32 atoms, 3×3×3 k-mesh, further k-points of its own for the field's response): 8.6 min on 16 vCPUs (AMD EPYC).", "phono3py and FourPhonon, phonon Boltzmann transport with three-phonon scattering and randomly sampled four-phonon processes, after a fit of force constants to given forces (32 atoms, 150 three-phonon q-points): 3.9 min on 16 vCPUs (Intel Xeon).", "Together these used 17 vCPU-hours and 19 s of an H100."]}}